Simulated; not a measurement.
{"formula": "NbS", "space_group": "P6_3/mmc", "property": "electron–phonon coupling and superconductivity", "method": {"name": "An attempt at harmonic phonons and their coupling to the electrons by linear response in r²SCAN, without spin–orbit coupling", "program": "dft", "known_error": "In our tests, several metals that have been made had an imaginary phonon in PBEsol, and of the 48 that didn't, three had one in r²SCAN."}, "values": {"electron_phonon_coupling_lambda": null, "superconducting_temperature_K": null}, "structure": {"cell": {"a": 3.299, "c": 6.624}, "sites": [["Nb", "2a", 0, 0, 0], ["S", "2c", "1/3", "2/3", 0.25]], "relaxed_in": "r²SCAN", "starting_structure": "a measured one from the Crystallography Open Database"}, "ground_state": {"method": "r²SCAN", "program": "dft", "energy_above_hull_meV_per_atom": 79, "magnetic_order": "none"}, "notes_on_the_results": {"notes": ["No value is given. In r²SCAN it has an imaginary harmonic phonon, of 12.0i meV at q = (0.5, 0, 0) in the reciprocal axes of the cell that is given. The crystal may distort, or be held by its atoms' own motion, or the functional may be wrong. In that phonon, Nb has 74% of the atoms' mean square displacement and S 26%. That displacement is 74% in the plane of a and b and 26% along c. Of the mean square motion between Nb and its nearest neighbours (S), 5% is along the bonds and the rest across them. The run stops at the first phonon past about 2.5i meV, so any that it hadn't reached may be more strongly imaginary."]}, "run_times": {"this_property": ["r²SCAN single point (4 atoms, 196 k-points): 6 s on 4 vCPUs (Intel Xeon).", "r²SCAN relaxation (4 atoms, 726 k-points, 5 steps): 10 s on 4 vCPUs (Intel Xeon).", "r²SCAN relaxation (4 atoms, 4,000 k-points, 5 steps): 6 s on 16 vCPUs (AMD EPYC).", "r²SCAN DFPT electron–phonon coupling with its ground state, Boltzmann resistivity and Eliashberg equations, stopped early after an imaginary phonon (4 atoms, 864 k-points, 32-point q-mesh): 4.0 min on 16 vCPUs (AMD EPYC).", "Together these used 67 vCPU-minutes."]}}